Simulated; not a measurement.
{"formula": "TaNb3Mo8", "space_group": "Immm", "property": "plasma frequency and Fermi velocity", "method": {"name": "r²SCAN", "program": "The DFT code and BoltzTraP2 26.3.1", "known_error": "In our tests on 28 metals, its plasma frequencies missed the measured ones by 13% in the median and were mostly too high, most of all in the magnets Fe and FeSn, at 1.7 and 2.6 times the measured."}, "notes": ["BoltzTraP2 interpolated the bands from 9708 irreducible k-points. The sums over the Fermi surface are at 300 K, without spin–orbit coupling. The plasma frequency is Drude's, unscreened. All electrons are taken to have one mean free path λ, which isn't calculated. Correlations that make electrons heavier are left out."], "values": {"plasma_frequency_eV": 6.75, "rms_fermi_velocity_1e5_m_per_s": 8.29, "resistivity_times_mean_free_path_1e-16_ohm_m2": 9.49, "lowest_plasma_frequency_eV": 6.43, "highest_plasma_frequency_eV": 6.92, "resistivity_times_mean_free_path_along_best_axis_1e-16_ohm_m2": 9.08, "resistivity_times_mean_free_path_along_worst_axis_1e-16_ohm_m2": 10.1}, "structure": {"cell": {"a": 4.513, "b": 9.024, "c": 9.632}, "sites": [["Ta", "2a", 0, 0, 0], ["Nb", "2d", 0.5, 0, 0.5], ["Nb", "4h", 0, 0.2508, 0.5], ["Mo", "4i", 0, 0, 0.3293], ["Mo", "4j", 0.5, 0, 0.1707], ["Mo", "8l", 0, 0.25, 0.1705]], "relaxed_in": "r²SCAN", "starting_structure": "a calculated one from the Alexandria database"}, "ground_state": {"method": "r²SCAN", "program": "dft", "energy_above_hull_meV_per_atom": 0, "magnetic_order": "none"}, "notes_on_the_results": {"notes": ["The plasma frequency is 6.92 eV along b, 6.88 along a and 6.43 along c, with a root mean square of 6.75. On their own k-mesh, these sums have 0.41 states per eV and atom at the Fermi level.", "The resistivity times λ is 9.08 × 10⁻¹⁶ Ω m² along a, 9.34 along b and 10.1 along c, with a harmonic mean of 9.49."]}, "run_times": {"this_property": ["r²SCAN single point with band energies, 23 runs (12 atoms, 288 k-points): from 12 s (bands at 72 k-points) to 48 s (bands at 1,078 k-points) on 16 vCPUs (AMD EPYC), summing to 13 min.", "BoltzTraP2, band interpolation and Boltzmann transport, 4 runs (12 atoms, 9 bands): from 6 s (72 irreducible k-points) to 20 s (1,319 irreducible k-points) on 4 vCPUs (AMD EPYC), summing to 55 s.", "BoltzTraP2, band interpolation and Boltzmann transport, 2 runs (12 atoms, 9 bands): 55 s (3,872 irreducible k-points) and 5.4 min (9,708 irreducible k-points) on 32 vCPUs (AMD EPYC).", "Together these used 7.0 vCPU-hours."]}}